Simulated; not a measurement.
{"formula": "CaNiBN", "space_group": "P4/nmm", "property": "orbital make-up of the electronic states", "method": {"name": "r²SCAN, with Löwdin's projections of the states", "program": "our DFT code", "known_error": "In our tests on 61 crystals, our DFT code and VASP agreed within 0.05 eV on a centre and 1 point on a share nine times in ten, but another choice of orbitals often changes a share by 10 to 60% of itself, and typically moves a centre by 0.1 eV, or by 0.3 for an early metal's d and 0.7 for a metal's p."}, "notes": ["Our DFT code projects the states on free atoms' orbitals, made orthogonal by Löwdin's method, and our own script averages over energy, so counts and shares are approximate.", "A shell's centre is the mean energy of the middle 80% of its filled states, over all its element's atoms, and its marks are the means around their 10% and 90% points. Its count includes its share of the bonds, so a formally empty shell has one too.", "What a shell has below the lowest energy that is counted, as in the 2s bands of N, O and F, is left out, so its count can be short.", "Energies are from the Fermi level, and states are counted down to −12 eV. A shell may have gaps between its marks, so its centre is a mean and needn't be a level. Weight in a distant band can pull a mark far out, and the centre too.", "Densities of states are of both spins, and are converged to about 5%, except beside narrow peaks and in dips. Those at the Fermi level are averaged over about 0.1 eV, so beside a steep edge they take in its tail.", "The rest of the states lies in shells that aren't named, such as most elements' outer s, or in no orbital, as between the atoms. Most metals' empty p shells aren't projected on, so their neighbours' counts and shares take in part of that weight.", "The empty d shell of Ca is projected on for the shares, and not for the counts.", "The d shell of Ca is wide enough to take in part of the neighbours' states, so its weight at the Fermi level can be too high."], "caution": "The crystal's structure or ground state is in some doubt; see the notes after the results.", "values": {"filled_shells": {"Ni 3d": {"electrons_per_atom": 8.8, "centre_eV": -2.34, "lower_mark_eV": -4.5, "upper_mark_eV": -1.4}, "B 2p": {"electrons_per_atom": 2.3, "centre_eV": -4.88, "lower_mark_eV": -7.3, "upper_mark_eV": -2.7}, "N 2p": {"electrons_per_atom": 4.4, "centre_eV": -3.98, "lower_mark_eV": -6.3, "upper_mark_eV": -1.8}}, "states_at_the_fermi_level_per_eV_per_atom": 0.12, "mean_states_per_eV_per_atom_in_ranges_from_the_fermi_level": {"−1.5 to 0 eV": 0.31, "−0.3 to 0 eV": 0.1, "0 to 0.3 eV": 0.14, "0 to 1.5 eV": 0.26}, "shares_at_the_fermi_level_percent": {"Ni 3d": 22, "B 2p": 22, "N 2p": 18, "Ca 3d": 14, "the rest": 23}, "states_at_the_fermi_level_per_eV_per_atom_of_its_element": {"Ca 3d": 0.063, "Ni 3d": 0.1, "B 2p": 0.1, "N 2p": 0.085}}, "structure": {"origin_choice": 2, "cell": {"a": 3.505, "c": 7.589}, "sites": [["Ca", "2c", 0.25, 0.25, 0.3416], ["Ni", "2a", 0.75, 0.25, 0], ["B", "2c", 0.25, 0.25, 0.8473], ["N", "2c", 0.25, 0.25, 0.6644]], "relaxed_in": "r²SCAN", "starting_structure": "a calculated one from the Materials Project"}, "ground_state": {"method": "r²SCAN", "program": "our DFT code", "energy_above_hull_meV_per_atom": 0, "magnetic_order": "none"}, "notes_on_the_results": {"notes": ["Within 1.5 eV of the Fermi level the density of states, per eV and atom and averaged over about 0.1 eV, is highest (1.41) at the lower end of that range. Within 1.5 eV of the Fermi level it is lowest (0.087) at −0.05 eV.", "The remaining notes are on the crystal's structure and ground state.", "The ground state's bands, in r²SCAN, touch or overlap only slightly, and that functional can close a real gap."]}, "run_times": {"this_property": ["Our DFT code, r²SCAN single point with density of states, 2 runs (8 atoms, 500 k-points, 3,249-point k-mesh for the density of states): 10 to 11 s each on 16 vCPUs (AMD EPYC).", "Of these, the runs added for the analysis of the shells (methods run: r²SCAN) used 2.7 vCPU-minutes.", "Of these, the runs added for the analysis of the Fermi level (methods run: r²SCAN) used 2.9 vCPU-minutes.", "A calculation may also rest on runs that weren't added for it."]}}